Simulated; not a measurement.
{"formula": "CmPd3", "space_group": "Pm-3m", "property": "electric field gradients and quadrupole couplings", "method": {"name": "r²SCAN", "program": "our DFT code", "known_error": "In our tests on 74 crystals, none a known magnet or with a U, 83 quadrupole couplings lay typically 10% from the measured ones, but small ones can be far off, and in four salts with nearly degenerate d orbitals Fe's Mössbauer splittings were mostly 1.6 to 3 times too large."}, "notes": ["The gradients are for atoms at rest. Vzz is the tensor's principal value of largest size. A coupling is the size of eQVzz/h, for the isotope's tabulated quadrupole moment Q (Stone, IAEA, INDC(NDS)-0833, 2021).", "Spin–orbit coupling is left out, which can move the gradients at and beside Cm. In our tests it moved some heavy elements' by next to nothing, and Bi's in Bi₂Se₃ by over half.", "The gradient at Pd is what is left of large parts that cancel. In our repeats of gradients over 0.3 × 10²¹ V/m² that passed our other checks, our DFT code's and VASP's sizes differed by over a quarter at 3 of 36 sites of Pd and 12 of 55 of Pt.", "The gradients are those of the magnetic state, whose order, uneven filling of the orbitals or slight distortion can give a site a gradient or an asymmetry that the structure's symmetry forbids. Where it makes a site's atoms differ, the largest is given. An NQR line leaves out the hyperfine field of that order, which would split it.", "The remaining notes are on the crystal's structure and ground state.", "Nearly all the compounds of Cm from which the hull is built are copies of like elements' compounds, so a missing competing phase is likelier than usual.", "r²SCAN can choose the wrong magnetic order in a metal."], "structure": {"cell": {"a": 4.139}, "sites": [["Cm", "1a", 0, 0, 0], ["Pd", "3c", 0, 0.5, 0.5]], "relaxed_in": "r²SCAN", "starting_structure": "a measured one from the Crystallography Open Database"}, "values": {"sites": {"Cm": {"Vzz_1e21_V_per_m2": null}, "Pd": {"Vzz_1e21_V_per_m2": -11.0, "asymmetry": 0.02, "Vzz_axis": "along ⟨100⟩", "isotope": "105Pd", "quadrupole_coupling_size_MHz": 176, "highest_NQR_line_MHz": 52.9}}}, "ground_state": {"method": "r²SCAN", "program": "our DFT code", "energy_above_hull_meV_per_atom": 0, "magnetic_order": "antiferromagnetic"}, "notes_on_the_results": {"notes": ["In 10²¹ V/m², Vzz comes out as +0.32 (asymmetry 0.00) at Cm. That isn't given as a value, since the f shell may be partly filled, and this calculation can't be relied on for which of its orbitals are filled.", "Among the atoms of Pd, Vzz lies along 3 different directions.", "By Löwdin's projections, Pd's d orbitals hold 9.35 electrons, and dxy + dx²−y² − (dxz + dyz)/2 − dz² is −0.04, with z along the axis of Vzz. These counts move charge from anions to cations, so they compare only between sites with like neighbours, and to about 0.03 electron. A positive imbalance makes Vzz more positive, but uneven p orbitals, which aren't counted, often outweigh it."]}, "run_times": {"this_property": ["Our DFT code, r²SCAN single point with electric field gradients, 2 runs (8 atoms, spin-polarised): 47 s (1,296 k-points) and 71 s (2,816 k-points) on 16 vCPUs (AMD EPYC).", "Our DFT code, r²SCAN single point (8 atoms, 1,728 k-points, spin-polarised): 67 s on 16 vCPUs (AMD EPYC).", "Together these used 49 vCPU-minutes."]}}